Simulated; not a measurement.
{"film": "Mo", "face": "Mo(110)", "precursor": "MoF6", "co_reactants": ["H2O"], "about": "A calculated cycle of thermal atomic layer deposition (ALD), in growth on one face of the film itself, so it says nothing of nucleation on another material. Its values are calculated, and use a measurement only where they say so. The precursor and the process may never have been tried, and volatility wasn't calculated. * marks an adsorbed species, (g) a gas and (s) a solid. Formulas show which atoms are joined, and no multiple bonds.", "caveat": "In rev-vdW-DF2's tests of this slab with Cl, CO and an adatom, a finer k-mesh than the energies' moved an energy of adsorption by up to 0.03 eV (1.5%), a wider cell (where the site was the same) by 0.02 eV (0.8%), and more held layers by 0.02 eV (0.9%), where the percentages are of those energies' mean size.", "series": ["Thermal ALD on Mo(110) with H2O, in which the metal's precursor changes", "Thermal ALD on Mo(110) from MoF6, in which the co-reactant changes", "Thermal ALD from MoF6 and H2O, in which the film or its face changes"], "conditions": "MoF6 at 10 Pa for 2 s, then H2O at 100 Pa for 10 s, each followed by 5 s in vacuum.", "method": {"slab": "The slab was cut from the crystal at rev-vdW-DF2's lattice (a = 3.149 Å), and is 6.7 Å thick, with its lowest 50% of atoms held.", "dft": "Plane-wave PAW DFT in our DFT code. Each adsorbed fragment and each step was calculated alone on a slab about 11 to 14 Å wide. Learned potentials proposed poses and paths, and rev-vdW-DF2 gave the structures and the adsorbates' harmonic vibrations. r²SCAN+rVV10, optB88-vdW and RPBE are single points on those. optB88-vdW is close kin to rev-vdW-DF2, so their agreement shows little. RPBE has no dispersion, and can leave a molecule unbound on those structures, which acts as a false barrier to its landing, so its kinetics means little for bulky precursors.", "network": "The steps were listed by rule: the loss of each ligand, the scissions of small fragments, chosen transfers of H and of ligands, and the ways to volatile products. A step outside that list may be faster. A metal complex or silane that any of our cycles doses is taken only in the pose in which it lands, even where a step makes it on the face. Some have a form that is lower by 0.2 to about 2 eV, so such a step can be far too slow.", "rates": "Harmonic transition-state theory, on the adsorbates' own modes less a saddle's lowest, with those under 50 cm⁻¹ raised to that, and ideal gases with their full entropy. There's no tunnelling, and equivalent paths count once. Diffusion and a molecule's landing in its adsorbed state are assumed to have no barrier. An atom joins or leaves a solid, with no barrier, as a bare adatom. On a flat face a lone one usually lies well above the solid, so the last ligand may leave more easily at a real step or island. A metal atom can also do so with one of the face's O, as at a kink, and in a further run with one halogen. Either can give etching, which may or may not be real. Where DFT's layers of a compound film's own elements, or of Al or Zn, gather into islands, atoms also pass straight between those and the solids, which can speed etching as well as growth, though a step's values are a lone adatom's. Other atoms first have to leave theirs.", "simulation": "Our own mean-field rate equations, with 15 sites a nm² and nothing fitted to measurements, ran from the clean face for up to 100 cycles. Residues can go on building up for thousands, so even a growth that isn't marked as still changing may later fall, or stop. By-products never return, one with a metal, Si or B but no C or H leaves no faster than its vapour pressure in that functional allows (where it isn't also a reactant, and the calculated solids and 100 Pa of O2 can make it up; RPBE's is often many powers of ten above the others', and can give false etching), and the face keeps its structure. In a cycle, residues stay on top and block the face, and a solid that their chemical potentials favour is only noted. The precursor was also run by itself, on the steps that all its cycles on this face share, and once more with its metal's carbides, nitrides, oxides and phosphides free to grow and one atomic layer of the film within reach. Any carbon of its own can also become graphite, with no barrier, in a third such run, and in no other. In those three its own O, and its N except on a nitride, are crowded as its other fragments are. No other solid has a surface of its own, so the model can miss the growth of an oxide that ends a real window. The cycles ended sooner only where they repeated exactly, or were very slow to integrate. Any others are marked as still changing if their deposit varied by over 5% plus 0.005 atoms a nm² in the last 30, unless they swing. A swing's mean can depend on the time steps. Bare foreign adatoms that are under 1e-20 a site name no solid, unless the face also holds islands of them, or bare carbon chains.", "crowding": "A fragment's binding weakens as in DFT's layers of it, or of one with the same two or more atoms other than H, and steeply beyond the densest, which a small cell can make too sharp for a large ligand. Any other, and NH3, is raised by the layer's spreading pressure times its van der Waals footprint, and if it's volatile by at most its binding. Any attraction in DFT's layers is left out, unless single atoms gather into islands. A gas with a calculated vapour pressure counts as volatile above 1e-4 Pa, a sharp switch that can itself start or stop the growth. Only this cycle's own layers lend their curves, so another cycle on this face may crowd the same fragment differently. A molecule that may lie on top of the layer takes almost no room, so one that evaporates slowly can pile up past a layer. A metal complex's saddle is raised as its reactants are, and any other by the mean of its two sides. There are no hydrogen bonds between unlike species, so NH3 and H2O are hindered too much. In 5678 of our rev-vdW-DF2 calculations of a fragment or a saddle in a layer of another, made after this rule was chosen, the mean rise was 0.52 eV, and 0.80 eV by this rule, whose mean error was 0.50 eV (77% of the rises' mean size). 40% of those layers were of O, CO, Cl or F, and 75% on pure metals. A full layer can jam, since a step's products need their whole size in it, which can give a false lack of growth. Growth can be very sensitive to those sizes: making one residue 7% smaller cut one cycle's a hundredfold, and giving fragments that differ only in H their own sizes, in place of one, moved some onsets by over 200 K, in several functionals alike. The model also assumes that H crowds only H, that bare metal atoms crowd only each other, that a co-reactant's own O, N, halogen, Si, B, Al or Zn species crowd only each other (but for O beside a halide or oxide precursor), and that all the rest crowd each other. In DFT's layers those groups do crowd each other. The assumption stands in for a real layer's defects and for reactions on top of it, so the groups' amounts can add up to more than a real face holds. One further run has a single group."}, "checks_against_measurements": ["This model missed our pass mark against published processes (70% of each outcome right, and temperatures within 50 K, better than guessing their median and 75% in order). So did an earlier version, whose cases guided its changes. It ran at its own doses, on flat faces, and is fitted to no case, but wasn't built blind to any. Growth counted, self-limited or not, at any temperature that the paper tried, unless one foreign solid stayed favoured. The figures are rev-vdW-DF2's. Its new cases are too few for a pass. Of 6 processes that grew the metal, it grew it in 3, but all of those are just old cases with one more dose. In 6 that grew an oxide or a nitride, it grew no metal, but nothing else either. For 7 precursors, its temperatures of decomposition were a mean 219 K from the published ones (42% of the absolute temperature; +162 K with its sign), or 120 K (23%; +40 K) if their carbon can become graphite, against 85 K for guessing their median. Many of the published ones are only upper bounds, and one is disputed. On the old cases, which are no test of the changes, it grew the metal in 19 of the 24 that did (RPBE in 4, and rev-vdW-DF2 in 2 if every adsorbate crowds every other), and wrongly in 3 of the 11 that didn't. It was off by 78 K (16%; +58 K) in 18 lowest reported temperatures of growth, against 47 K for guessing, and by 267 K (50%; +255 K) in 8 of decomposition, or 126 K (24%; +37 K) with graphite, against 86 K. Temperatures outside 50 to 650 °C count as those ends, and without graphite 9 of the 15 precursors didn't decompose below 650 °C. Most of the processes that grew the metal burn the ligands of Ru, Rh or Ir, and none confirms the model's growth from a chloride, or of a silicide or an aluminide.", "Against the tabulated enthalpies of 26 whole reactions of 12 precursors (halides, carbonyls and RuO₄), for each molecule of precursor, the mean absolute error was 1.57 eV (47% of the mean size) in rev-vdW-DF2, 1.59 (47%) in r²SCAN+rVV10, 1.94 (57%) in optB88-vdW and 1.76 (52%) in RPBE. Every one was too far uphill in every method, so the methods' spread doesn't show this error. VASP repeated three of them in all but RPBE, and was a further 0.05 to 0.36 eV uphill (2% to 13% of the error). In rev-vdW-DF2, 93 differences between them of over 0.3 eV (5.1 on average) were 15% off, and 95% had the right sign. So rev-vdW-DF2 missed our pass mark (0.5 eV and 15%). For 3 that burn two precursors' ligands, the mean absolute error was 5.53 eV (8.9% of the mean size) in rev-vdW-DF2, 4.46 (7.1%) in r²SCAN+rVV10, 5.67 (9.1%) in optB88-vdW and 4.88 (7.8%) in RPBE. So rev-vdW-DF2 missed our pass mark (the same).", "Against 15 barriers of small molecules on Ru, Rh, Ir and NiAl, derived from measurements (three are those of functionals that match molecular beams, one of them RPBE), the mean absolute error was 0.41 eV (46% of the mean size) in rev-vdW-DF2, 0.50 (55%) in r²SCAN+rVV10, 0.35 (39%) in optB88-vdW and 0.16 (18%) in RPBE. On average rev-vdW-DF2 put the 7 from the gas 0.56 eV (77%) too low, the 5 splittings on the surface 0.29 eV (31%) too low and the 3 recombinations 0.28 eV (22%) too high. In rev-vdW-DF2, 29 differences between them of over 0.2 eV (0.87 on average) were 58% off, and 86% had the right sign. So rev-vdW-DF2 missed our pass mark (0.2 eV and 25%, with differences under 50% off and 85% right in sign). RPBE met it. Trends between faces are barely tested. No measured case had a halogen, a precursor or a large ligand, or was on Mo or a silicide.", "Against 9 binding energies of H, O and small molecules on Ru, Rh and Ir, derived from measurements, the mean absolute error was 0.33 eV (29% of the mean size) in rev-vdW-DF2, 0.49 (43%) in r²SCAN+rVV10, 0.33 (29%) in optB88-vdW and 0.29 (25%) in RPBE. In rev-vdW-DF2, all of them were too strong. RPBE's error is mostly that of NH₃ and two alkanes, which it binds too weakly or not at all. In rev-vdW-DF2, 7 differences between them of over 0.2 eV (0.61 on average) were 25% off, and 100% had the right sign. So rev-vdW-DF2 missed our pass mark (0.2 eV and 25%, with differences under 50% off and 85% right in sign). Trends between faces are barely tested. No measured case had a halogen, a precursor or a large ligand, or was on Mo or a compound."], "this_network": {"fragments": 24, "steps": {"with a saddle": 30, "dropped, since a fragment of theirs falls apart by itself": 1, "left out for want of a value": 1}, "layers": 4, "left_out": ["MoF6* + H* → MoF5* + HF*"]}, "how_steps_are_given": "Each functional's list is the reaction energy and the barrier (electronic, in eV), and log10 of the rate constant per second at 200, 300 and 400 °C. All are for the bare face, and count from reactants that lie apart, so crowding changes them. A rate is the constant times each reactant's coverage, and a landing's is for one site at its dose's pressure. The bonds and the prefactor are rev-vdW-DF2's, and the prefactor goes with the electronic barrier at 300 °C. The lists of fastest steps rank only scissions, chosen transfers and desorption, and not additions or most other reverse steps, which may be faster.", "cycle": {"simulation": "rev-vdW-DF2's at 400 °C", "outcome": "no growth of Mo, with solid MoO2 favoured", "route": "A closed route for one unit of film, which doesn't run at any useful rate. It's pieced together from the commonest steps in any of that simulation's cycles, with a preference for taking up a co-reactant and for ordinary by-products.", "net": {"reaction": "MoF6(g) + 3 H2O(g) → Mo(s) + 3/2 O2(g) + 6 HF(g)", "electronic energy, and free energy at 200, 300 and 400 °C with each gas at 1 bar, in eV": {"rev-vdW-DF2": [8.71, 6.2, 5.72, 5.24], "r²SCAN+rVV10": [8.99, 6.48, 6.0, 5.52], "optB88-vdW": [9.03, 6.52, 6.04, 5.55], "RPBE": [8.22, 5.71, 5.23, 4.74]}, "agreement": "The functionals agree on the sign at 300 °C, where they differ by up to 0.81 eV, or 14% of its mean size.", "by_other_methods": {"about": "Enthalpy at 298 K, partly from measurement. The gases and the solid's free atoms are in each method, in Gaussians, with rev-vdW-DF2's vibrations. The atoms condense by their elements' measured enthalpies of sublimation (CRC Handbook, 2000), and a compound forms from its elements in rev-vdW-DF2. It has no spin–orbit coupling, whose lowering of a heavy atom would put deposition further downhill. No rate or simulation uses it. Against the tabulated enthalpies of 12 reductions of gaseous halides and oxides by H₂, the mean absolute error was 0.46 eV (20% of the mean size) in ωB97M-V, 0.55 (23%) in ωB97M(2) and 0.35 (15%) in CCSD(T). So ωB97M-V missed our pass mark (0.5 eV and 15%). On the 26 reactions by which the slabs' methods were checked, the mean absolute error was 0.72 eV (21% of the mean size) in ωB97M-V, 0.85 (25%) in ωB97M(2) and 0.32 (9.4%) in CCSD(T). On the 3 that burn ligands, the mean absolute error was 1.68 eV (2.7% of the mean size) in ωB97M-V, 1.68 (2.7%) in ωB97M(2) and 0.32 (2.1%) in CCSD(T) (on the 1 that gave a value). No scored case had Rh or Ir.", "enthalpy_at_25_°C_eV": {"CCSD(T)": 6.49, "ωB97M-V": 6.82, "ωB97M(2)": 7.16}}}, "doses": [{"dose": "MoF6", "sum": "MoF6(g) → Mo(s) + 6 F*", "steps": [{"step": "MoF6(g) → MoF6*", "rev-vdW-DF2": [-2.59, 0.0, 3.7, 3.7, 3.7], "r²SCAN+rVV10": [-3.37, 0.0, 3.7, 3.7, 3.7], "optB88-vdW": [-2.81, 0.0, 3.7, 3.7, 3.7], "RPBE": [-1.46, 0.0, 3.7, 3.7, 3.7]}, {"step": "MoF6* → MoF5* + F*", "rev-vdW-DF2": [-1.88, 6.2, 7.4, 8.3], "r²SCAN+rVV10": [-1.93, 0.56, 7.2, 8.2, 9.0], "optB88-vdW": [-1.82, 0.61, 6.7, 7.8, 8.6], "RPBE": [-1.62, 0.3, 10.0, 10.5, 10.9], "bonds_at_the_saddle": "Mo–F 3.35 Å", "log10_prefactor": 13.1}, {"step": "MoF5* → MoF4* + F*, with no saddle by assumption", "note": "Many starts of MoF5* fell apart as they relaxed on the learned potential PET-MAD, so the simulation lets it split and rejoin with no saddle, beside any path that has one. DFT didn't test that.", "reaction_energy_eV": {"rev-vdW-DF2": -0.63, "r²SCAN+rVV10": -0.6, "optB88-vdW": -0.64, "RPBE": -0.44}}, {"step": "MoF4* → MoF3* + F*", "rev-vdW-DF2": [-0.1, 0.51, 7.5, 8.5, 9.1], "r²SCAN+rVV10": [-0.07, 0.53, 7.3, 8.3, 9.0], "optB88-vdW": [-0.1, 0.49, 7.7, 8.6, 9.3], "RPBE": [-0.23, 0.56, 7.0, 8.0, 8.7], "bonds_at_the_saddle": "Mo–F 2.97 Å", "log10_prefactor": 12.9}, {"step": "MoF3* → MoF2* + F*", "rev-vdW-DF2": [-0.44, 0.35, 9.0, 9.7, 10.1], "r²SCAN+rVV10": [-0.51, 0.34, 9.2, 9.8, 10.2], "optB88-vdW": [-0.47, 0.33, 9.2, 9.8, 10.3], "RPBE": [-0.25, 0.53, 7.1, 8.1, 8.8], "bonds_at_the_saddle": "Mo–F 2.26 Å", "log10_prefactor": 12.8}, {"step": "MoF2* → MoF* + F*", "rev-vdW-DF2": [0.3, 0.93, 4.0, 5.7, 6.9], "r²SCAN+rVV10": [0.25, 0.94, 3.9, 5.6, 6.8], "optB88-vdW": [0.3, 0.93, 4.0, 5.7, 7.0], "RPBE": [0.15, 0.79, 5.5, 6.9, 8.0], "bonds_at_the_saddle": "Mo–F 2.29 Å", "log10_prefactor": 13.9}, {"step": "MoF* → Mo* + F*", "rev-vdW-DF2": [0.16, 0.58, 6.5, 7.6, 8.3], "r²SCAN+rVV10": [0.12, 0.62, 6.1, 7.2, 8.0], "optB88-vdW": [0.13, 0.55, 6.8, 7.8, 8.5], "RPBE": [0.41, 0.72, 5.0, 6.3, 7.3], "bonds_at_the_saddle": "Mo–F 2.80 Å", "log10_prefactor": 12.7}, {"step": "Mo* → Mo(s)", "reaction_energy_eV": {"rev-vdW-DF2": -1.12, "r²SCAN+rVV10": -1.18, "optB88-vdW": -1.03, "RPBE": -0.99}}]}, {"dose": "H2O", "sum": "3 H2O(g) + 6 F* → 3/2 O2(g) + 6 HF(g)", "steps": [{"step": "H2O(g) → H2O*", "times": "3", "rev-vdW-DF2": [-0.68, 0.0, 5.3, 5.2, 5.2], "r²SCAN+rVV10": [-0.79, 0.0, 5.3, 5.2, 5.2], "optB88-vdW": [-0.69, 0.0, 5.3, 5.2, 5.2], "RPBE": [-0.29, 0.0, 5.3, 5.2, 5.2]}, {"step": "H2O* + F* → HF* + OH*", "times": "3", "rev-vdW-DF2": [0.24, 0.48, 8.1, 8.9, 9.5], "r²SCAN+rVV10": [0.3, 0.57, 7.1, 8.1, 8.8], "optB88-vdW": [0.28, 0.51, 7.8, 8.7, 9.3], "RPBE": [0.29, 0.48, 8.1, 8.9, 9.5], "bonds_at_the_saddle": "O–H 3.01 Å, H–F 0.96 Å", "log10_prefactor": 13.1}, {"step": "OH* + F* → HF* + O*", "times": "3", "rev-vdW-DF2": [0.56, 0.56, 8.2, 9.0, 9.6], "r²SCAN+rVV10": [0.71, 0.71, 6.9, 7.9, 8.7], "optB88-vdW": [0.62, 0.62, 7.7, 8.6, 9.2], "RPBE": [0.35, 0.44, 9.2, 9.9, 10.3], "bonds_at_the_saddle": "F–H 1.14 Å, H–O 1.24 Å", "log10_prefactor": 13.9}, {"step": "HF* → HF(g)", "times": "6", "rev-vdW-DF2": [0.32, 0.32, 10.9, 11.4, 11.7], "r²SCAN+rVV10": [0.41, 0.41, 9.9, 10.6, 11.0], "optB88-vdW": [0.32, 0.32, 10.8, 11.3, 11.6], "RPBE": [0.05, 0.05, 13.0, 13.1, 13.1], "log10_prefactor": 14.2}, {"step": "2 O* → O2*, with no saddle by assumption", "times": "3/2", "note": "Many starts of O2* fell apart as they relaxed on the learned potential PET-MAD, so the simulation lets it split and rejoin with no saddle, beside any path that has one. DFT didn't test that.", "reaction_energy_eV": {"rev-vdW-DF2": 6.85, "r²SCAN+rVV10": 7.38, "optB88-vdW": 6.89, "RPBE": 6.29}}, {"step": "O2* → O2(g)", "times": "3/2", "rev-vdW-DF2": [1.65, 1.65, -1.2, 1.7, 3.7], "r²SCAN+rVV10": [1.42, 1.42, 1.2, 3.7, 5.4], "optB88-vdW": [1.7, 1.7, -1.8, 1.2, 3.3], "RPBE": [1.24, 1.24, 3.1, 5.3, 6.8], "log10_prefactor": 16.2}]}]}, "competing_reactions": {"fastest_steps_of_each_reactant_and_ligand": {"MoF6*": [{"step": "MoF6* → MoF5* + F*", "values": "as above"}, {"step": "MoF6* → MoF6(g)", "rev-vdW-DF2": [2.59, 2.59, -11.7, -7.1, -3.8], "r²SCAN+rVV10": [3.37, 3.37, -20.0, -13.9, -9.7], "optB88-vdW": [2.81, 2.81, -14.0, -8.9, -5.4], "RPBE": [1.46, 1.46, 0.3, 2.9, 4.6], "log10_prefactor": 15.7}], "H2O*": [{"step": "H2O* + O* → 2 OH*", "rev-vdW-DF2": [-0.32, 0.23, 10.3, 10.5, 10.6], "r²SCAN+rVV10": [-0.41, 0.2, 10.6, 10.8, 10.9], "optB88-vdW": [-0.34, 0.25, 10.1, 10.3, 10.5], "RPBE": [-0.06, 0.45, 7.9, 8.5, 9.0], "bonds_at_the_saddle": "O–H 1.19 Å, H–O 1.23 Å", "log10_prefactor": 12.5}, {"step": "H2O* → OH* + H*", "rev-vdW-DF2": [-1.43, 0.37, 9.9, 10.3, 10.5], "r²SCAN+rVV10": [-1.58, 0.37, 9.9, 10.3, 10.5], "optB88-vdW": [-1.45, 0.4, 9.5, 10.0, 10.3], "RPBE": [-1.17, 0.54, 8.1, 8.8, 9.3], "bonds_at_the_saddle": "O–H 1.19 Å", "log10_prefactor": 13.5}, {"step": "H2O* → H2O(g)", "rev-vdW-DF2": [0.68, 0.68, 8.4, 9.4, 10.2], "r²SCAN+rVV10": [0.79, 0.79, 7.2, 8.5, 9.3], "optB88-vdW": [0.69, 0.69, 8.3, 9.4, 10.1], "RPBE": [0.29, 0.29, 12.5, 12.9, 13.1], "log10_prefactor": 15.4}]}, "the_precursor_alone": {"about": "One dose and purge of the precursor on the clean face at 400 °C, in rev-vdW-DF2's simulation.", "gases_given_off_less_taken_up_per_nm2": {"MoF6(g)": -2.5, "MoF5(g)": 0.13, "MoF4(g)": 0.0062}, "left_on_each_nm2": {"F*": 14}, "one_of_its_routes": "MoF6(g) → Mo(s) + 6 F*", "steps": [{"step": "MoF6(g) → MoF6*", "values": "as above"}, {"step": "MoF6* → MoF5* + F*", "values": "as above"}, {"step": "MoF5* → MoF4* + F*, with no saddle by assumption", "values": "as above"}, {"step": "MoF4* → MoF3* + F*", "values": "as above"}, {"step": "MoF3* → MoF2* + F*", "values": "as above"}, {"step": "MoF2* → MoF* + F*", "values": "as above"}, {"step": "MoF* → Mo* + F*", "values": "as above"}, {"step": "Mo* → Mo(s)", "values": "as above"}]}, "by_thermodynamics": {"about": "Each reactant's most favourable overall reaction by itself or with the film, whatever its rate, among the calculated solids and this network's gases, by rev-vdW-DF2's free energy at 300 °C.", "MoF6": "none", "H2O": {"reaction": "1/2 Mo(s) + H2O(g) → 1/2 MoO2(s) + H2(g)", "electronic energy, and free energy at 200, 300 and 400 °C with each gas at 1 bar, in eV": {"rev-vdW-DF2": [-0.71, -0.67, -0.63, -0.59], "r²SCAN+rVV10": [-0.76, -0.72, -0.67, -0.63], "optB88-vdW": [-0.9, -0.86, -0.81, -0.77], "RPBE": [-0.23, -0.19, -0.15, -0.11]}, "agreement": "The functionals agree on the sign at 300 °C, where they differ by up to 0.66 eV, or 117% of its mean size."}}, "decomposition_in_the_gas": {"method": "Single points in Gaussian bases in our DFT code, on PBE0-D3(BJ) structures, for the single steps that a search with the learned potential OrbMol-v2 found likeliest. Saddles have transition-state theory's rates, and bonds that break without one a ceiling, from rejoining at every collision. The rates are for 10 Pa of the vapour in 100 Pa of N2, and are forward ones alone, so less is lost where the products rejoin. Surfaces, chains and routes of several steps aren't counted, and can be far faster. Against 5 measured rates of silanes' and aluminium alkyls' eliminations at high pressure, the rates were off by a mean factor of 18.1 in ωB97M-V, 19.8 in PBE0-D3(BJ) and 86.0 in r²SCAN-D4. As free-energy barriers, in ωB97M-V, 8 differences between them of over 0.2 eV (0.68 on average) were 29% off, and 100% had the right sign. So ωB97M-V missed our pass mark (tenfold, with differences under 50% off and 85% right in sign). No transition metal's rate was checked, nor the slowing at low pressure. These rates aren't in the simulation.", "MoF6": {"fastest_at_400_°C": "MoF6 → MoF5 + F", "log10 of a ceiling on the calculated channels' forward rate per second at 200, 300 and 400 °C": {"ωB97M-V": [-19.4, -12.8, -8.2], "PBE0-D3(BJ)": [-20.0, -13.2, -8.6], "r²SCAN-D4": [-26.0, -18.2, -12.8], "ωB97M(2)": [-21.4, -14.5, -9.6], "CCSD(T)": [-19.9, -13.2, -8.6]}}, "H2O": {"fastest_at_400_°C": "H2O → OH + H", "log10 of a ceiling on the calculated channels' forward rate per second at 200, 300 and 400 °C": {"ωB97M-V": [-45.4, -36.0, -29.4], "PBE0-D3(BJ)": [-44.1, -35.0, -28.5], "r²SCAN-D4": [-44.1, -34.9, -28.5], "ωB97M(2)": [-45.7, -36.3, -29.6], "CCSD(T)": [-45.7, -36.3, -29.6]}}}}, "simulated_growth": {"about": "Simulated every 25 °C. Growth is the metal's atoms a nm² in the last cycle, and counts from 0.15. It's unlimited, as in chemical vapour deposition, if it's over 30 or if a dose of the precursor by itself still deposits over a quarter as much after 200 to 1,900 s of it, on the shared steps, which lack any traps or routes that this cycle's add. That deposit may then still be changing, by tenfold or more. What one reactant deposits otherwise is named at about that share, and etching is a net loss of the metal. Such rates assume an endless supply of gas. Self-limited growth needn't be saturated, since the cycle may clear the residues that stop a reactant by itself. A window is where growth is self-limited, the metal's share of the deposit is within 9 at.% of the film's, the precursor doesn't go on depositing with its residues, and no foreign solid is named. One is named only if it's favoured at the end of every dose (in unlimited growth, of the precursor's), among the elements and the incomplete set of compounds, nearly all binary, that were calculated. The face also has to hold over one atom a nm² of each of its foreign elements, even if only in whole ligands, so a solid may be favoured within a window too. Of several, the one that gains most for each of its atoms is named, though another may be more stable. All four functionals put every checked deposition from a halide, a carbonyl or RuO4 too far uphill, by about half of its enthalpy's mean size, so a lack of growth, or etching, may be false even where they agree.", "doubt": "Near or below the simulated amounts of O*, DFT's layers rebuild the face or react, so their saturation is unsure, and a real face may go on reacting.", "rev-vdW-DF2": {"outcomes": {"50 to 650 °C": "no growth of Mo, with solid MoO2 favoured"}, "°C": [100, 150, 200, 250, 300, 350, 400], "Mo in a cycle": [0, 0, 0, 0, 0, 0, 0], "Mo from the precursor alone": [0, 0, 0, 0, 0, 0, 0], "at_400_°C_where_the_cycles_give_no_growth": {"left_on_each_nm2": {"O*": 14}}}, "r²SCAN+rVV10": {"outcomes": {"50 to 100 °C": "no growth of Mo, with solid MoF3 favoured", "125 to 650 °C": "no growth of Mo, with solid MoO2 favoured"}, "°C": [100, 150, 200, 250, 300, 350, 400], "Mo in a cycle": [0, 0, 0, 0, 0, 0, 0], "Mo from the precursor alone": [0, 0, 0, 0, 0, 0, 0], "at_400_°C_where_the_cycles_give_no_growth": {"left_on_each_nm2": {"O*": 14}}}, "optB88-vdW": {"outcomes": {"50 to 650 °C": "no growth of Mo, with solid MoO2 favoured"}, "°C": [100, 150, 200, 250, 300, 350, 400], "Mo in a cycle": [0, 0, 0, 0, 0, 0, 0], "Mo from the precursor alone": [0, 0, 0, 0, 0, 0, 0], "at_400_°C_where_the_cycles_give_no_growth": {"left_on_each_nm2": {"O*": 14}}}, "RPBE": {"outcomes": {"50 °C": "no growth of Mo, with solid MoF3 favoured", "75 to 225 °C": "no growth of Mo", "250 to 650 °C": "no growth of Mo, with solid Mo4O11 favoured"}, "°C": [100, 150, 200, 250, 300, 350, 400], "Mo in a cycle": [0, 0, 0, 0, 0, 0, 0], "Mo from the precursor alone": [0, 0, 0, 0, 0, 0, 0], "at_400_°C_where_the_cycles_give_no_growth": {"left_on_each_nm2": {"O*": 14}}}, "rev-vdW-DF2, if every adsorbate crowds every other": {"50 to 75 °C": "no growth of Mo", "100 to 650 °C": "no growth of Mo, with solid MoO2 favoured"}, "rev-vdW-DF2, if a metal atom can join or leave the film with one halogen, as at a kink": {"50 to 650 °C": "no growth of Mo, with solid MoO2 favoured"}}, "one_simulated_cycle": {"about": "Cycle 100 of rev-vdW-DF2's simulation at 400 °C, on each nm². Only the largest amounts are given.", "doses": [{"dose": "MoF6", "gases_given_off_less_taken_up": {}, "left_after_its_purge": {"O*": 14}}, {"dose": "H2O", "gases_given_off_less_taken_up": {}, "left_after_its_purge": {"O*": 14}}]}, "simulated_window_up_to_400_°C": {"rev-vdW-DF2": "none", "r²SCAN+rVV10": "none", "optB88-vdW": "none", "RPBE": "none", "agreement": "No functional has one.", "rev-vdW-DF2, if every adsorbate crowds every other": "none", "rev-vdW-DF2, if the steps whose tops weren't found have no barrier": "none", "rev-vdW-DF2, if a metal atom can join or leave the film with one halogen, as at a kink": "none"}}